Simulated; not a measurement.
{"formula": "Ba2MgGa3", "space_group": "Imm2", "property": "electric field gradients and quadrupole couplings", "method": {"name": "r²SCAN", "program": "dft", "known_error": "These runs use the DFT code's usual PAW data, as the ground state did."}, "notes": ["The gradients are for atoms at rest. Vzz is the tensor's principal value of largest size. A coupling is the size of eQVzz/h, for the isotope's tabulated quadrupole moment Q (Stone, IAEA, INDC(NDS)-0833, 2021). A site's number counts its element's sites in the structure's order.", "The gradients are those of the magnetic state, whose order, uneven filling of the orbitals or slight distortion can give a site a gradient or an asymmetry that the structure's symmetry forbids. Where it makes a site's atoms differ, the largest is given. An NQR line leaves out the hyperfine field of that order, which would split it."], "caution": "Some of these results are doubtful; see the notes after them.", "structure": {"cell": {"a": 4.393, "b": 5.043, "c": 16.4}, "sites": [["Ba", "2a", 0, 0, 0], ["Ba", "2b", 0, 0.5, 0.2691], ["Mg", "2a", 0, 0, 0.5944], ["Ga", "2a", 0, 0, 0.4204], ["Ga", "2b", 0, 0.5, 0.6801], ["Ga", "2b", 0, 0.5, 0.8407]], "relaxed_in": "r²SCAN", "starting_structure": "a calculated one from the Alexandria database"}, "values": {"sites": {"Ba1": {"Vzz_1e21_V_per_m2": 3.27, "asymmetry": 0.32, "isotope": "137Ba", "quadrupole_coupling_size_MHz": 18.7, "highest_NQR_line_MHz": 9.49}, "Ba2": {"Vzz_1e21_V_per_m2": -5.68, "asymmetry": 0.26, "isotope": "137Ba", "quadrupole_coupling_size_MHz": 32.4, "highest_NQR_line_MHz": 16.4}, "Mg": {"Vzz_1e21_V_per_m2": 2.69, "asymmetry": 0.05, "isotope": "25Mg", "quadrupole_coupling_size_MHz": 13.0, "highest_NQR_line_MHz": 3.89}, "Ga1": {"Vzz_1e21_V_per_m2": 4.23, "asymmetry": 0.09, "Vzz_axis": "along b", "isotope": "69Ga", "quadrupole_coupling_size_MHz": 17.5, "highest_NQR_line_MHz": 8.76}, "Ga2": {"Vzz_1e21_V_per_m2": 12.0, "asymmetry": 0.12, "Vzz_axis": "along a", "isotope": "69Ga", "quadrupole_coupling_size_MHz": 49.5, "highest_NQR_line_MHz": 24.8}, "Ga3": {"Vzz_1e21_V_per_m2": 5.8, "asymmetry": 0.61, "Vzz_axis": "along b", "isotope": "69Ga", "quadrupole_coupling_size_MHz": 24.0, "highest_NQR_line_MHz": 12.7}}}, "ground_state": {"method": "r²SCAN", "program": "dft", "energy_above_hull_meV_per_atom": 62, "magnetic_order": "ferrimagnetic", "kind_of_order_is_decided_in_this_method": false}, "notes_on_the_results": {"notes": ["At Ba1, Ba2 and Mg, a coarser mesh of k-points may change the gradient by up to a quarter, or by 0.04 × 10²¹ V/m² where it is small.", "The remaining notes are on the crystal's structure and ground state.", "DFT often gives a metal weak moments that the real one lacks, so this one's may not be real."]}, "run_times": {"this_property": ["r²SCAN single point with electric field gradients (6 atoms, 2,304 k-points, spin-polarised): 58 s on 16 vCPUs (Intel Xeon).", "r²SCAN single point with electric field gradients on a coarser k-mesh as a check (6 atoms, 1,125 k-points, spin-polarised): 1.7 min on 4 vCPUs (Intel Xeon).", "Together these used 22 vCPU-minutes."]}}